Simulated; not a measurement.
{"formula": "BeCdGe2As4", "space_group": "I-4", "property": "Raman spectrum", "method": {"name": "harmonic modes at Γ, from force constants, Born charges and Raman tensors by perturbation theory in r²SCAN, with Placzek's formula for a powder's areas at 532 nm and 300 K, off resonance", "program": "The DFT code, with our own scripts for the modes, their symmetries and their areas", "known_error": "In our tests on 40 insulators, half of 110 measured Raman lines were met within 1.4%, and nine in ten within 7%; the line of largest area was the one that is measured strongest in 8 of 10 crystals (whose spectra we took from memory), and no efficiency was set against a measured one."}, "notes": ["Strongest means of largest area. Widths aren't calculated, and a narrow line may stand taller.", "Only a few kinds of bond are examined in naming a mode's motion, so it may also stretch others.", "Polar modes are given at their transverse frequencies, with only the Raman area that is scattered within about 15 cm⁻¹ of those. Their longitudinal and oblique waves scatter at other frequencies, and are left out of the lines, the total and the shares."], "caution": "Some of these results are doubtful; see the notes after them.", "values": {"lines_allowed_by_symmetry": 15, "strongest_line_cm-1": 181, "strongest_line_percent_of_area": 25, "strongest_line_efficiency_1e-9_per_cm_per_sr": 16000, "total_efficiency_1e-9_per_cm_per_sr": 62000, "lines": [{"frequency_cm-1": 71, "symmetry": "E", "area_percent_of_strongest": 11, "kinetic_energy_and_motion": "As 44%, Cd 38%, Ge 16%"}, {"frequency_cm-1": 85, "symmetry": "B", "area_percent_of_strongest": 5, "kinetic_energy_and_motion": "Cd 52%, As 28%, Ge 21%"}, {"frequency_cm-1": 116, "symmetry": "E", "area_percent_of_strongest": 49, "kinetic_energy_and_motion": "As 52%, Ge 39%"}, {"frequency_cm-1": 133, "symmetry": "B", "area_percent_of_strongest": 17, "kinetic_energy_and_motion": "As 56%, Ge 38%"}, {"frequency_cm-1": 181, "symmetry": "A", "area_percent_of_strongest": 100, "kinetic_energy_and_motion": "As 100%"}, {"frequency_cm-1": 199, "symmetry": "E", "area_percent_of_strongest": 22, "kinetic_energy_and_motion": "As 57%, Cd 33%"}, {"frequency_cm-1": 201, "symmetry": "A", "area_percent_of_strongest": 3, "kinetic_energy_and_motion": "As 100%"}, {"frequency_cm-1": 213, "symmetry": "A", "area_percent_of_strongest": 15, "kinetic_energy_and_motion": "As 100%"}, {"frequency_cm-1": 220, "symmetry": "B", "area_percent_of_strongest": 7, "kinetic_energy_and_motion": "As 55%, Cd 28%, Ge 17%"}, {"frequency_cm-1": 240, "symmetry": "B", "area_percent_of_strongest": 19, "kinetic_energy_and_motion": "As 53%, Ge 47%; stretches Ge–As"}, {"frequency_cm-1": 247, "symmetry": "E", "area_percent_of_strongest": 4, "kinetic_energy_and_motion": "Ge 56%, As 43%; stretches Ge–As"}, {"frequency_cm-1": 265, "symmetry": "E", "area_percent_of_strongest": 24, "kinetic_energy_and_motion": "Ge 54%, As 44%; stretches Ge–As"}, {"frequency_cm-1": 275, "symmetry": "B", "area_percent_of_strongest": 16, "kinetic_energy_and_motion": "Ge 51%, As 48%; stretches Ge–As"}, {"frequency_cm-1": 440, "symmetry": "E", "area_percent_of_strongest": 83, "kinetic_energy_and_motion": "Be 93%; stretches Be–As"}, {"frequency_cm-1": 470, "symmetry": "B", "area_percent_of_strongest": 17, "kinetic_energy_and_motion": "Be 91%; stretches Be–As"}], "optical_modes_by_where_symmetry_allows_them": {"Raman": "3A", "Raman and infrared": "6B + 6E"}, "mean_electronic_permittivity": 13.04}, "structure": {"cell": {"a": 5.66, "c": 11.203}, "sites": [["Be", "2a", 0, 0, 0], ["Cd", "2c", 0, 0.5, 0.25], ["Ge", "2b", 0, 0, 0.5], ["Ge", "2d", 0, 0.5, 0.75], ["As", "8g", 0.2254, 0.2497, 0.8849]], "relaxed_in": "r²SCAN", "starting_structure": "a calculated one from the Open Quantum Materials Database"}, "ground_state": {"method": "r²SCAN", "program": "dft", "energy_above_hull_meV_per_atom": 39, "magnetic_order": "none"}, "notes_on_the_results": {"notes": ["The line at 440 cm⁻¹ is 83% as strong as the strongest, so a small error could make them change places.", "In the vibration at 181 cm⁻¹, with the largest move of an atom taken as 0.1 Å, the first-order changes of length include +0.08 Å for Be–As (2.30 Å long) and −0.09 to 0.00 Å for Ge–As (2.43 to 2.47 Å long, and changing most at 2.47).", "For the three strongest lines, the sites with at least 15% of the kinetic energy are: As (100%) in the A line at 181 cm⁻¹; Be (93%) in the E line at 440 cm⁻¹; As (52%) and Ge2 (31%) in the E line at 116 cm⁻¹. An element's sites are numbered in the structure's order.", "With a least direct gap of only 0.72 eV in r²SCAN, the Raman strengths are rough, and in our test a gap of 1.2 eV gave ZnO the wrong strongest line. They grow fast as a gap narrows, so any error in the gap shows in them, and a laser of 2.33 eV that is near the real gap, or above it, gives other strengths, by resonance.", "A separate calculation of its harmonic spectrum, by frozen waves, found no imaginary mode at its own wavevectors.", "The remaining notes are on the crystal's structure and ground state.", "At its size, the gap in r²SCAN is typically 20 to 40% too narrow, by our tests, and can be under half the real one."]}, "run_times": {"this_property": ["r²SCAN DFPT Γ-point phonons, permittivity and Born charges with their ground state (8 atoms, 200 k-points, further k-points of its own for the field's response): 4.0 min on 4 vCPUs (AMD EPYC 9R45).", "r²SCAN DFPT Raman tensors and χ⁽²⁾ with their ground state (8 atoms, 4×4×4 k-mesh, 8×8×8 k-mesh for the density and further k-points of its own for the field's response): 27 min on 16 vCPUs (AMD EPYC).", "Together these used 7.6 vCPU-hours."]}}